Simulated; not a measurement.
{"series": "The ions of HfCpHₙ, in the gas", "what_changes": "the number of H ligands, n", "about": "These values are gathered from the members' own records, and the series may have further members that aren't given here. A pair of members is compared in the methods that have both. The methods disagree on it if two put it in opposite orders, each by more than any stated margin, and it's otherwise too close to tell if one is within that margin. Signs are counted likewise. A percentage is null where the mean size is within the margin. Agreement between methods doesn't show that they're right.", "quantities": [{"quantity": "the vertical ionisation energy, in eV", "methods_and_checks": ["Single points in PySCF, in a triple-zeta basis with diffuse functions (quadruple zeta for CCSD(T)), on ωB97X-D3(BJ) structures, with a shared spin–orbit shift and, unless the value is vertical, zero-point energy. A member may never have been made. The check that follows covers only the members that are marked as within it. On 24 measured vertical ionisation energies of transition metals' compounds (d⁰ and d¹⁰ halides and oxides, metallocenes and two carbonyls), ωB97M-V is off by a mean of 0.22 eV (2.3%), which passes the limit of 5% that was set beforehand, as do its trends."], "members": [{"member": "HfCp", "note": "In ωB97M-V, HfCp⁺ at the neutral's structure is a mixture of spins (⟨S²⟩ is 0.57, against 0.00 for a pure singlet), and no energy is corrected for that. In the reference determinant of CCSD(T), HfCp is a mixture of spins (⟨S²⟩ is 0.97, against 0.75 for a pure doublet), which makes CCSD(T) and B2GP-PLYP-D3(BJ) less sure.", "ωB97M-V": 6.02, "PBE0-D3(BJ)": 5.97, "r²SCAN-D4": 5.97, "B2GP-PLYP-D3(BJ)": 5.98, "CCSD(T)": 6.2}, {"member": "HfCpH", "note": "The methods disagree on the spin of HfCpH: the triplet is lower in r²SCAN-D4, by up to 0.05 eV. The relaxed HfCpH is taken as the singlet in every method. In ωB97M-V, HfCpH is a mixture of spins (⟨S²⟩ is 0.52, against 0.00 for a pure singlet), and no energy is corrected for that. Its own record has more doubts.", "ωB97M-V": 6.6, "PBE0-D3(BJ)": 6.57, "r²SCAN-D4": 6.69, "B2GP-PLYP-D3(BJ)": 6.48, "CCSD(T)": 6.56}, {"member": "HfCpH2", "ωB97M-V": 6.61, "PBE0-D3(BJ)": 6.67, "r²SCAN-D4": 6.8, "B2GP-PLYP-D3(BJ)": 6.61, "CCSD(T)": 6.64}, {"member": "HfCpH3", "ωB97M-V": 9.76, "PBE0-D3(BJ)": 9.5, "r²SCAN-D4": 9.31, "B2GP-PLYP-D3(BJ)": 9.78, "CCSD(T)": 9.81}], "agreement": {"margin": 0.05, "all methods": {"on_each_member's_sign": {"agree": 4, "disagree": 0}, "on_each_pair's_order": {"agree": 5, "disagree": 0, "too_close_to_tell": 1}}, "PBE0-D3(BJ) against ωB97M-V": {"on_each_member's_sign": {"agree": 4, "disagree": 0}, "on_each_pair's_order": {"agree": 5, "disagree": 0, "too_close_to_tell": 1}, "mean_difference": -0.07, "mean_absolute_difference_as_percent_of_the_mean_size": 1.4, "mean_absolute_difference_in_changes_between_members_as_percent_of_their_mean_size": 8.7}, "r²SCAN-D4 against ωB97M-V": {"on_each_member's_sign": {"agree": 4, "disagree": 0}, "on_each_pair's_order": {"agree": 5, "disagree": 0, "too_close_to_tell": 1}, "mean_difference": -0.055, "mean_absolute_difference_as_percent_of_the_mean_size": 2.7, "mean_absolute_difference_in_changes_between_members_as_percent_of_their_mean_size": 18.3}, "B2GP-PLYP-D3(BJ) against ωB97M-V": {"on_each_member's_sign": {"agree": 4, "disagree": 0}, "on_each_pair's_order": {"agree": 5, "disagree": 0, "too_close_to_tell": 1}, "mean_difference": -0.035, "mean_absolute_difference_as_percent_of_the_mean_size": 0.6, "mean_absolute_difference_in_changes_between_members_as_percent_of_their_mean_size": 4.1}, "CCSD(T) against ωB97M-V": {"on_each_member's_sign": {"agree": 4, "disagree": 0}, "on_each_pair's_order": {"agree": 5, "disagree": 0, "too_close_to_tell": 1}, "mean_difference": 0.055, "mean_absolute_difference_as_percent_of_the_mean_size": 1.0, "mean_absolute_difference_in_changes_between_members_as_percent_of_their_mean_size": 6.1}}}, {"quantity": "the adiabatic ionisation energy, in eV", "methods_and_checks": ["Single points in PySCF, in a triple-zeta basis with diffuse functions (quadruple zeta for CCSD(T)), on ωB97X-D3(BJ) structures, with a shared spin–orbit shift and, unless the value is vertical, zero-point energy. A member may never have been made. Each ion has the lowest form that any start reached. Other isomers weren't searched for, and may lie lower. The check that follows covers only the members that are marked as within it. On 23 measured adiabatic ionisation energies of transition metals' compounds (small oxides, carbonyls, Cp compounds and three monofluorides), ωB97M-V is off by a mean of 0.22 eV (2.9%), which passes the limit of 5% that was set beforehand, as do its trends."], "members": [{"member": "HfCp", "note": "The methods disagree on the spin of HfCp⁺: the triplet is lower in PBE0-D3(BJ) and r²SCAN-D4, by up to 0.08 eV. The relaxed HfCp⁺ is taken as the singlet in every method. In the reference determinant of CCSD(T), HfCp is a mixture of spins (⟨S²⟩ is 0.97, against 0.75 for a pure doublet), which makes CCSD(T) and B2GP-PLYP-D3(BJ) less sure. Its own record has more doubts.", "ωB97M-V": 5.97, "PBE0-D3(BJ)": 5.9, "r²SCAN-D4": 5.9, "B2GP-PLYP-D3(BJ)": 5.93, "CCSD(T)": 6.16}, {"member": "HfCpH", "note": "The methods disagree on the spin of HfCpH: the triplet is lower in r²SCAN-D4, by up to 0.05 eV. The relaxed HfCpH is taken as the singlet in every method. In ωB97M-V, HfCpH is a mixture of spins (⟨S²⟩ is 0.52, against 0.00 for a pure singlet), and no energy is corrected for that. Its own record has more doubts.", "ωB97M-V": 6.23, "PBE0-D3(BJ)": 6.09, "r²SCAN-D4": 6.13, "B2GP-PLYP-D3(BJ)": 6.14, "CCSD(T)": 6.24}, {"member": "HfCpH2", "ωB97M-V": 6.32, "PBE0-D3(BJ)": 6.3, "r²SCAN-D4": 6.4, "B2GP-PLYP-D3(BJ)": 6.32, "CCSD(T)": 6.37}, {"member": "HfCpH3", "note": "HfCpH3⁺ has 1 new H–H contact at a bonding distance (0.81 Å). So this value isn't comparable with an intact ion's.", "ωB97M-V": 7.98, "PBE0-D3(BJ)": 7.79, "r²SCAN-D4": 7.83, "B2GP-PLYP-D3(BJ)": 7.95, "CCSD(T)": 8.01}], "agreement": {"margin": 0.05, "all methods": {"on_each_member's_sign": {"agree": 4, "disagree": 0}, "on_each_pair's_order": {"agree": 6, "disagree": 0}}, "PBE0-D3(BJ) against ωB97M-V": {"on_each_member's_sign": {"agree": 4, "disagree": 0}, "on_each_pair's_order": {"agree": 6, "disagree": 0}, "mean_difference": -0.105, "mean_absolute_difference_as_percent_of_the_mean_size": 1.6, "mean_absolute_difference_in_changes_between_members_as_percent_of_their_mean_size": 9.5}, "r²SCAN-D4 against ωB97M-V": {"on_each_member's_sign": {"agree": 4, "disagree": 0}, "on_each_pair's_order": {"agree": 6, "disagree": 0}, "mean_difference": -0.06, "mean_absolute_difference_as_percent_of_the_mean_size": 1.5, "mean_absolute_difference_in_changes_between_members_as_percent_of_their_mean_size": 11.8}, "B2GP-PLYP-D3(BJ) against ωB97M-V": {"on_each_member's_sign": {"agree": 4, "disagree": 0}, "on_each_pair's_order": {"agree": 6, "disagree": 0}, "mean_difference": -0.04, "mean_absolute_difference_as_percent_of_the_mean_size": 0.6, "mean_absolute_difference_in_changes_between_members_as_percent_of_their_mean_size": 4.6}, "CCSD(T) against ωB97M-V": {"on_each_member's_sign": {"agree": 4, "disagree": 0}, "on_each_pair's_order": {"agree": 6, "disagree": 0}, "mean_difference": 0.07, "mean_absolute_difference_as_percent_of_the_mean_size": 1.1, "mean_absolute_difference_in_changes_between_members_as_percent_of_their_mean_size": 9.2}}}, {"quantity": "the adiabatic electron affinity, in eV", "methods_and_checks": ["Single points in PySCF, in a triple-zeta basis with diffuse functions (quadruple zeta for CCSD(T)), on ωB97X-D3(BJ) structures, with a shared spin–orbit shift and, unless the value is vertical, zero-point energy. A member may never have been made. Each ion has the lowest form that any start reached. Other isomers weren't searched for, and may lie lower. The check that follows covers only the members that are marked as within it. On 36 measured adiabatic electron affinities of transition metals' compounds (mostly oxides and carbonyls, with only two halides), ωB97M-V is off by a mean of 0.20 eV (9.8%), which passes the limit of 12% that was set beforehand, as do its trends."], "members": [{"member": "HfCp", "note": "HfCp⁻ holds its electron so weakly that more diffuse functions might bind it markedly more. In the reference determinant of CCSD(T), HfCp is a mixture of spins (⟨S²⟩ is 0.97, against 0.75 for a pure doublet), which makes CCSD(T) and B2GP-PLYP-D3(BJ) less sure. Its own record has more doubts.", "ωB97M-V": 0.23, "PBE0-D3(BJ)": 0.49, "r²SCAN-D4": 0.54, "B2GP-PLYP-D3(BJ)": 0.29, "CCSD(T)": 0.39}, {"member": "HfCpH", "note": "The methods disagree on the spin of HfCpH: the triplet is lower in r²SCAN-D4, by up to 0.05 eV. The relaxed HfCpH is taken as the singlet in every method. In ωB97M-V, HfCpH is a mixture of spins (⟨S²⟩ is 0.52, against 0.00 for a pure singlet), and no energy is corrected for that. Its own record has more doubts.", "ωB97M-V": 0.3, "PBE0-D3(BJ)": 0.36, "r²SCAN-D4": 0.44, "B2GP-PLYP-D3(BJ)": 0.31, "CCSD(T)": 0.51}, {"member": "HfCpH2", "note": "The methods disagree on the spin of HfCpH2⁻: the triplet is lower in PBE0-D3(BJ) and r²SCAN-D4, by up to 0.13 eV. The relaxed HfCpH2⁻ is taken as the singlet in every method.", "ωB97M-V": 0.37, "PBE0-D3(BJ)": 0.38, "r²SCAN-D4": 0.39, "B2GP-PLYP-D3(BJ)": 0.43, "CCSD(T)": 0.52}, {"member": "HfCpH3", "ωB97M-V": 0.34, "PBE0-D3(BJ)": 0.4, "r²SCAN-D4": 0.46, "B2GP-PLYP-D3(BJ)": 0.29, "CCSD(T)": 0.36}], "agreement": {"margin": 0.05, "all methods": {"on_each_member's_sign": {"agree": 4, "disagree": 0}, "on_each_pair's_order": {"agree": 0, "disagree": 4, "too_close_to_tell": 2}}, "PBE0-D3(BJ) against ωB97M-V": {"on_each_member's_sign": {"agree": 4, "disagree": 0}, "on_each_pair's_order": {"agree": 0, "disagree": 3, "too_close_to_tell": 3}, "mean_difference": 0.0975, "mean_absolute_difference_as_percent_of_the_mean_size": 31.5, "mean_absolute_difference_in_changes_between_members_as_percent_of_their_mean_size": 163.0}, "r²SCAN-D4 against ωB97M-V": {"on_each_member's_sign": {"agree": 4, "disagree": 0}, "on_each_pair's_order": {"agree": 0, "disagree": 3, "too_close_to_tell": 3}, "mean_difference": 0.148, "mean_absolute_difference_as_percent_of_the_mean_size": 47.6, "mean_absolute_difference_in_changes_between_members_as_percent_of_their_mean_size": 193.5}, "B2GP-PLYP-D3(BJ) against ωB97M-V": {"on_each_member's_sign": {"agree": 4, "disagree": 0}, "on_each_pair's_order": {"agree": 2, "disagree": 0, "too_close_to_tell": 4}, "mean_difference": 0.02, "mean_absolute_difference_as_percent_of_the_mean_size": 14.5, "mean_absolute_difference_in_changes_between_members_as_percent_of_their_mean_size": 82.6}, "CCSD(T) against ωB97M-V": {"on_each_member's_sign": {"agree": 4, "disagree": 0}, "on_each_pair's_order": {"agree": 2, "disagree": 0, "too_close_to_tell": 4}, "mean_difference": 0.135, "mean_absolute_difference_as_percent_of_the_mean_size": 43.5, "mean_absolute_difference_in_changes_between_members_as_percent_of_their_mean_size": 126.1}}}, {"quantity": "the peak of the total cross section for ionisation by electrons, in Å²", "methods_and_checks": ["The binary-encounter-Bethe (BEB) model, on PySCF's Hartree–Fock orbitals with its threshold moved to DFT's ionisation energy, or on G₀W₀'s levels from ωB97X-D3(BJ). Both have core potentials beyond Ne. On 1 measured peak cross section of a transition metal's compound, BEB on Hartree–Fock's levels is off by 0.30 Å² (2.0%), but that is too few to judge."], "members": [{"member": "HfCp", "note": "In the reference determinant of CCSD(T), HfCp is a mixture of spins (⟨S²⟩ is 0.97, against 0.75 for a pure doublet), which makes CCSD(T) and B2GP-PLYP-D3(BJ) less sure.", "BEB on Hartree–Fock's levels": 17.2, "BEB on G₀W₀'s levels": 18.9}, {"member": "HfCpH", "note": "The methods disagree on the spin of HfCpH: the triplet is lower in r²SCAN-D4, by up to 0.05 eV. The relaxed HfCpH is taken as the singlet in every method. In ωB97M-V, HfCpH is a mixture of spins (⟨S²⟩ is 0.52, against 0.00 for a pure singlet), and no energy is corrected for that. Its own record has more doubts.", "BEB on Hartree–Fock's levels": 16.8, "BEB on G₀W₀'s levels": 18.6}, {"member": "HfCpH2", "BEB on Hartree–Fock's levels": 16.3, "BEB on G₀W₀'s levels": 18.1}, {"member": "HfCpH3", "BEB on Hartree–Fock's levels": 15.9, "BEB on G₀W₀'s levels": 17.8}], "agreement": {"BEB on G₀W₀'s levels against BEB on Hartree–Fock's levels": {"on_each_member's_sign": {"agree": 4, "disagree": 0}, "on_each_pair's_order": {"agree": 6, "disagree": 0}, "mean_difference": 1.8, "mean_absolute_difference_as_percent_of_the_mean_size": 10.9, "mean_absolute_difference_in_changes_between_members_as_percent_of_their_mean_size": 13.6}}}, {"quantity": "the mean static electronic polarisability, in Å³", "methods_and_checks": ["ωB97M-V without its VV10 term, in PySCF, with all electrons in x2c-TZVPPall and diffuse functions. The polarisability is the electronic part alone, from the dipole in small static fields. The check that follows covers only the members that are marked as within it. On 16 measured polarisabilities (of hydrides, halides, three metallocenes and OsO4), ωB97M-V is off by a mean of 0.31 Å³ (3.6%), which passes the limit of 6% that was set beforehand, as do its trends."], "members": [{"member": "HfCp", "note": "In the reference determinant of CCSD(T), HfCp is a mixture of spins (⟨S²⟩ is 0.97, against 0.75 for a pure doublet), which makes CCSD(T) and B2GP-PLYP-D3(BJ) less sure.", "ωB97M-V": 20.7}, {"member": "HfCpH", "note": "The methods disagree on the spin of HfCpH: the triplet is lower in r²SCAN-D4, by up to 0.05 eV. The relaxed HfCpH is taken as the singlet in every method. In ωB97M-V, HfCpH is a mixture of spins (⟨S²⟩ is 0.52, against 0.00 for a pure singlet), and no energy is corrected for that. Its own record has more doubts.", "ωB97M-V": 16.9}, {"member": "HfCpH2", "ωB97M-V": 15.3}, {"member": "HfCpH3", "ωB97M-V": 14.3}]}]}